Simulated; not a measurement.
{"formula": "MnFeAs", "space_group": "P4/nmm", "property": "phonon spectrum", "method": {"name": "harmonic phonons by finite displacements in r²SCAN", "program": "The DFT code for the forces and phonopy 4.13 for the interpolation, with our own scripts for the force constants and sums", "known_error": "In our tests on crystals that r²SCAN makes magnetic metals, the highest optical frequency at Γ, without any longitudinal shift, was typically 4% from the measured one and at worst 19% (12 crystals), but it gave a stable ferromagnet (hcp Co) a large imaginary mode in two programs."}, "notes": ["The force constants are from frozen waves at 10 distinct wavevectors, on a superlattice that is at least 14 Å across.", "Its magnetic state has less symmetry than its space group, as has any distortion that comes with it, which can split modes, and where it makes two kinds of one named point, the softer is listed.", "The electrons are smeared by 0.15 eV, which weakens any anomaly that comes from the Fermi surface.", "The sums over the modes are given whether or not the crystal survives to each temperature, and leave out anharmonicity, thermal expansion, the electrons' part and the spins' part.", "The forces are those of its calculated ferrimagnetic order at 0 K.", "The k-points can move a metal's low modes far: in our tests a denser mesh raised one by half in one metal, and made a large imaginary one real in another.", "An instability that the Fermi surface causes between the calculated wavevectors could be missed, as could a weak one to a uniform strain.", "The Debye temperature is that of a Debye spectrum with the same mean frequency, and can lie far from the usual one, which rests on the sound waves.", "The dispersion's lines are in the reciprocal axes of the conventional cell, and run from Γ up to the wave that doubles the primitive cell. A point with * is interpolated, which is least sure for the lowest branches, and can make a real mode imaginary.", "The remaining notes are on the crystal's structure and ground state.", "r²SCAN puts the magnetic metals Cr, Fe and Co too low in energy beside many of their compounds, so one that has been made can seem unstable, most of all where that element is among its competing phases.", "A non-collinear magnetic order, of which none was calculated, may be lower.", "In square sheets of Fe in tetrahedra, r²SCAN gives moments that are too large, and often a gap. Real crystals with such sheets are mostly metals, with smaller moments or, as in FeSe and LiFeAs, no magnetic order.", "r²SCAN can give a metal moments that are too large, or that the real one lacks, and can choose the wrong order.", "r²SCAN's large moments on Mn made several metals' volumes over 5% too large in our tests."], "caution": "The crystal's structure or ground state is in some doubt; see the notes after the results.", "values": {"has_imaginary_modes": false, "highest_frequency_cm-1": 284, "optical_frequencies_at_gamma_cm-1": [91, 91, 134, 134, 157, 186, 186, 208, 208, 216, 217, 228, 252, 252, 262], "frequencies_at_zone_boundary_cm-1": {"Z": [50, 50, 76, 76, 128, 137, 140, 140, 158, 180, 180, 210, 210, 219, 247, 251, 251, 280], "A": [82, 100, 100, 114, 114, 128, 136, 141, 169, 169, 199, 215, 215, 216, 251, 261, 261, 277], "M": [84, 95, 95, 117, 117, 124, 134, 144, 166, 166, 201, 203, 222, 222, 257, 257, 257, 284], "R": [97, 111, 126, 134, 140, 145, 150, 155, 166, 171, 192, 193, 201, 218, 227, 239, 260, 267], "X": [105, 111, 125, 127, 149, 150, 155, 158, 161, 163, 166, 188, 201, 236, 238, 244, 255, 256]}, "dispersion_cm-1": {"(ζ, 0, 0)": {"ζ = 0": [0, 0, 0, 91, 91, 134, 134, 157, 186, 186, 208, 208, 216, 217, 228, 252, 252, 262], "ζ = 1/8*": [28, 35, 51, 97, 99, 133, 140, 157, 183, 184, 198, 206, 217, 223, 231, 249, 250, 261], "ζ = 1/4*": [58, 70, 97, 110, 116, 131, 149, 158, 175, 178, 185, 201, 211, 231, 236, 245, 247, 261], "ζ = 3/8*": [85, 101, 120, 127, 138, 140, 146, 159, 165, 171, 175, 198, 199, 235, 240, 242, 251, 259], "ζ = 1/2": [105, 111, 125, 127, 149, 150, 155, 158, 161, 163, 166, 188, 201, 236, 238, 244, 255, 256]}, "(ζ, ζ, 0)": {"ζ = 0": [0, 0, 0, 91, 91, 134, 134, 157, 186, 186, 208, 208, 216, 217, 228, 252, 252, 262], "ζ = 1/8*": [30, 40, 81, 97, 109, 132, 141, 159, 176, 185, 193, 203, 216, 226, 233, 246, 250, 262], "ζ = 1/4": [59, 80, 103, 127, 135, 139, 145, 154, 159, 175, 181, 196, 210, 224, 243, 246, 252, 268], "ζ = 3/8*": [80, 103, 111, 113, 119, 132, 134, 160, 163, 169, 196, 202, 209, 221, 252, 254, 256, 278], "ζ = 1/2": [84, 95, 95, 117, 117, 124, 134, 144, 166, 166, 201, 203, 222, 222, 257, 257, 257, 284]}, "(0, 0, ζ)": {"ζ = 0": [0, 0, 0, 91, 91, 134, 134, 157, 186, 186, 208, 208, 216, 217, 228, 252, 252, 262], "ζ = 1/8*": [16, 16, 36, 90, 90, 135, 135, 156, 185, 185, 207, 209, 209, 216, 234, 252, 252, 265], "ζ = 1/4*": [32, 32, 70, 85, 85, 137, 137, 154, 183, 183, 187, 210, 210, 217, 241, 252, 252, 272], "ζ = 3/8*": [44, 44, 79, 79, 103, 139, 139, 151, 166, 181, 181, 210, 210, 219, 246, 251, 251, 278], "ζ = 1/2": [50, 50, 76, 76, 128, 137, 140, 140, 158, 180, 180, 210, 210, 219, 247, 251, 251, 280]}}, "density_of_states": {"bin_width_cm-1": 20, "percent_of_modes": [0, 0, 1, 2, 7, 10, 11, 12, 12, 10, 9, 7, 13, 6, 0]}, "mean_frequency_cm-1": 173, "mean_frequency_by_element_cm-1": {"Mn": 156, "Fe": 187, "As": 177}, "debye_temperature_of_the_mean_frequency_K": 333, "widest_gap_cm-1": 0, "zero_point_energy_meV_per_atom": 32.2, "vibrational_free_energy_meV_per_atom": {"50 K": 32, "100 K": 29, "200 K": 12, "298 K": -16, "600 K": -145, "1000 K": -375}, "vibrational_entropy_J_per_K_mol_atoms": {"50 K": 2.4, "100 K": 9.7, "200 K": 22.8, "298 K": 31.8, "600 K": 48.7, "1000 K": 61.3}, "isochoric_heat_capacity_J_per_K_mol_atoms": {"50 K": 5.9, "100 K": 15.3, "200 K": 21.7, "298 K": 23.4, "600 K": 24.5, "1000 K": 24.8}, "isochoric_specific_heat_at_298_K_J_per_g_K": 0.378, "mean_on_site_force_constant_N_per_m": {"Mn": 87, "Fe": 126, "As": 155}, "rms_displacement_along_one_axis_at_298_K_Å": {"Mn": 0.09, "Fe": 0.082, "As": 0.077}, "rms_displacement_along_one_axis_at_0_K_Å": {"Mn": 0.047, "Fe": 0.043, "As": 0.039}, "rms_displacement_by_axis_at_298_K_Å": {"Mn": {"c": 0.082, "perpendicular to c": 0.095}, "Fe": {"c": 0.074, "perpendicular to c": 0.086}, "As": {"c": 0.072, "perpendicular to c": 0.079}}}, "structure": {"origin_choice": 2, "cell": {"a": 3.693, "c": 6.435}, "sites": [["Mn", "2c", 0.25, 0.25, 0.3435], ["Fe", "2a", 0.75, 0.25, 0], ["As", "2c", 0.25, 0.25, 0.7325]], "relaxed_in": "r²SCAN", "starting_structure": "a calculated one from the Materials Project"}, "ground_state": {"method": "r²SCAN", "program": "dft", "energy_above_hull_meV_per_atom": 4, "magnetic_order": "ferrimagnetic", "kind_of_order_is_decided_in_this_method": false}, "notes_on_the_results": {"notes": ["The zone's boundary is listed only where a wave doubles the cell. The softest mode there has 38% of its kinetic energy on As, 36% on Fe and 26% on Mn, and moves the atoms mostly perpendicular to c.", "The spectrum has no gap wider than 6 cm⁻¹.", "The remaining notes are on the crystal's structure and ground state.", "The magnetic order is undecided, since the lowest states are too close to rank with confidence.", "In its magnetic order, a distortion shifts atoms by up to 0.02 Å, which is averaged out in the structure that is given."]}, "run_times": {"this_property": ["r²SCAN single point (6 atoms, 1,024 k-points, spin-polarised): 88 s on 4 vCPUs (Intel Xeon).", "r²SCAN single point, 66 runs (spin-polarised): from 28 s (6 atoms, 1,024 k-points) to 11 min (24 atoms, 256 k-points) on 16 vCPUs, summing to 3.6 h.", "phonopy, phonon spectrum and thermal properties from given force constants (6 atoms): 1 s on 4 vCPUs (Intel Xeon).", "phonopy, phonon density of states from given force constants (6 atoms): 2 s on 4 vCPUs (Intel Xeon).", "phonopy, phonon dispersion from given force constants (6 atoms): 1 s on 4 vCPUs (Intel Xeon).", "Together these used 58 vCPU-hours."]}}